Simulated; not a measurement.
{"formula": "NaTi5Se8", "space_group": "C2/m", "property": "magnetic ground state among collinear orders", "method": {"name": "r²SCAN", "program": "dft", "known_error": "On metals with no moment on V to Ni or in an f shell in our tests, it told rightly whether a magnet has a net moment or is an antiferromagnet in 4 of 7, gave moments to 7 of 18 that have no magnetic order, and made weak magnets' moments several times too large. Its competing phases and elements may have used one too. Put on one zero, their energies agreed within 0.13 meV per atom in nine of ten, but about one magnetic run in fifty ended in another state."}, "notes": ["The moments are spins alone, and a site's is that within a sphere whose radius is about 0.4 of its atom's shortest bond.", "A label such as Ti1 counts that element's sites, in the structure's order.", "The polarisation is averaged over about 0.1 eV.", "Without a U, r²SCAN can turn an insulating sulfide or selenide with moments into a metal, as r²SCAN did GaV₄S₈ in our tests, though most such metals had no gap in HSE06 either.", "r²SCAN can give a metal moments that are too large, or that the real one lacks, and can choose the wrong order."], "caution": "Some of these results are doubtful; see the notes after them.", "values": {"magnetic_order": "ferromagnetic", "kind_of_order_is_decided_in_this_method": false, "net_moment_μB_per_formula_unit": 3.98, "magnetisation_T": 0.15, "site_moments_μB": {"Ti1": 0.56, "Ti2": 0.55, "Ti3": 0.77, "Se1": -0.04, "Se2": -0.03, "Se3": -0.04, "Se4": -0.03}, "spin_polarisation_at_fermi_level_percent": 36, "list_of_orders": [{"order": "parallel spins", "energy_meV_per_magnetic_atom": 0}, {"order": "spins opposed in all of the Ti2–Ti3 pairs at 3.27 Å, all of the Ti2–Ti2 pairs at 4.16 Å, all of the Ti1–Ti3 pairs at 4.77 Å and all of the Ti3–Ti3 pairs at 7.18 Å", "energy_meV_per_magnetic_atom": 0.9}, {"order": "spins opposed in all of the Ti2–Ti3 pairs at 3.27 Å, none of the Ti2–Ti2 pairs at 4.16 Å, all of the Ti1–Ti3 pairs at 4.77 Å and none of the Ti3–Ti3 pairs at 7.18 Å", "energy_meV_per_magnetic_atom": 2.1}]}, "structure": {"cell": {"a": 18.872, "b": 3.623, "c": 9.08, "beta": 104.78}, "sites": [["Na", "2a", 0, 0, 0], ["Ti", "2d", 0, 0.5, 0.5], ["Ti", "4i", 0.1488, 0, 0.4812], ["Ti", "4i", 0.2097, 0, 0.8523], ["Se", "4i", 0.0748, 0, 0.6714], ["Se", "4i", 0.2616, 0, 0.3446], ["Se", "4i", 0.3403, 0, 0.0037], ["Se", "4i", 0.4185, 0, 0.6944]], "relaxed_in": "r²SCAN", "starting_structure": "a calculated one from the Materials Project"}, "ground_state": {"method": "r²SCAN", "program": "dft", "energy_above_hull_meV_per_atom": 16}, "notes_on_the_results": {"notes": ["By their coarse meshes of k-points, the list's energies can be several meV off.", "The magnetic order is undecided, since the lowest states are too close to rank with confidence. One of them has opposed spins and no net moment, and the values are for another.", "This is the lowest state found from 31 collinear starts. The list's distances and energies, per Ti, are from rougher runs with fewer k-points, on the structure relaxed from parallel spins. With the two compared states relaxed and with the full k-points, the best other state lies 0.8 meV per Ti higher. The list leaves out further states, from +2.3 up."]}}